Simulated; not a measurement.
{"material": "amorphous SiO₂/largely crystalline HfO₂ with an oxide layer of 75% V and 25% Ti", "family": "dipole layers between amorphous silica and largely crystalline hafnia", "design": {"dopant": "V", "codopant": "Ti", "share": 25}, "added_cations_1e14_per_cm2": {"Ti": 1.81, "V": 5.44}, "method": "Learned potentials made this structure. NEP89 quenched the two films, and PET-MAD relaxed them, and then, with every mass set to 25 u, melted the middle of the stack at 5000 K, held it at 3200 K for 4.5 ps, cooled it to 1400 K in 9 ps and then to 100 K, and relaxed it. r²SCAN at 500 eV (PAW, Γ point, dipole correction) then relaxed it for up to 12 steps, towards 0.12 eV/Å. Atoms tagged 0 stayed where the potentials put them, and those tagged 2 moved as one body. The undoped stacks' and crystalline oxides' values were calculated beforehand in the DFT code, with the same PAW files. A threshold shift is the vacuum step of a blank, which is the same stack with a layer of HfO₂, less this stack's.", "check_against_measurements": "This method missed its check: for six elements, differences between mean shifts were 0.32 V off, where 0.25 was allowed and predicting no change gives 0.44. That supports a large change's direction, and not its size. The other quantities are unchecked. Measured with Ti alone, in other stacks: about +0.25 V for 1 nm of its oxide (Maeng et al., Applied Physics Letters 96, 082905, 2010). No measured shift was compared for V.", "limits": "There is no silicon channel, gate metal or fixed charge, and the layer was put at the interface by hand. The potentials have no explicit long-range electrostatics. PET-MAD's energies favour large dipoles more than r²SCAN's do, so it probably exaggerates differences between layers. The slab's free faces can set its gap. The melt's height is fixed by an assumed volume for each oxide, which the added thickness mostly repeats.", "note": "This is one small glass. Its step scatters from glass to glass by 0.6 to 1.2 V, depending on the layer, so only the mean of many is a prediction. A state's shares are as the DFT code divides it among the atoms, and another division would give other shares.", "zero_of_the_shifts": "The blank only adds HfO₂ to HfO₂, which should shift nothing, yet its vacuum step lies 0.26 ± 0.05 V from that of the stack with no layer, for an unknown cause. So the zero of these shifts is unsure by about that much, and those from the blank were mostly more negative than the measured ones. This layer's mean shift is negative from the blank and positive from the stack with no layer, so the calculation doesn't show which way it moves a threshold.", "threshold_shift_of_all_cells_V": {"mean": -0.222, "standard_error": 0.061, "cells": 125, "mean_from_the_stack_with_no_layer": 0.061}, "r2SCAN": {"vacuum_step_hafnia_less_silica_eV": -1.469, "slab_gap_eV": 1.981, "highest_filled_state_shares": {"O": 0.94, "Si": 0.0, "Hf": 0.05, "V": 0.0, "Ti": 0.0}, "lowest_empty_state_shares": {"O": 0.26, "Si": 0.0, "Hf": 0.02, "V": 0.7, "Ti": 0.02}, "threshold_shift_V": 0.298, "largest_force_left_eV_per_angstrom": 0.036, "dopants": {"Ti": {"effective_coordination_number": 4.19, "oxygen_bond_angstrom": 1.869, "share_of_its_oxygens_on_Si": 0.1, "share_of_its_oxygens_on_Hf": 0.5}, "V": {"effective_coordination_number": 3.78, "oxygen_bond_angstrom": 1.725, "share_of_its_oxygens_on_Si": 0.08, "share_of_its_oxygens_on_Hf": 0.71}}, "Si_O_Si_bridges": 44, "oxygens_on_one_Si": 8, "O_O_bonds": 0}, "structure_from_the_learned_potentials": {"cell_angstrom": [10.5, 10.5, 30.0], "elements": "O O O O O Si Si O O O O O O O Si O O Si O O O Si Si Si Si O O Si O O O Si O Si O O O O O O O Si O O O Si O Si O O Si Si O O Si O Si O O Si Si O O O Si O Si O O Si O Si Hf Hf Hf Hf Hf O O O O Hf O O Hf O Hf Hf Hf O O O O Hf O Hf O O O O O O O O O O O O O O O Hf Hf O Hf O Hf O O O Hf O Hf O O O O Hf O Hf O Hf Hf Hf O O O O O O O O O Hf O V V O V O O O O O O O Ti O O O O V O Ti O V O O O V O", "tags": "111011110011111000011110100010110000011011011000010000010010110001100001212121212122212122111222111222212211211212212212111122111111212212212211111111111111111111111111111", "positions_angstrom": [[2.773, 8.956, 13.563], [2.271, 7.556, 10.6], [2.497, 4.88, 10.066], [6.349, 4.383, 5.912], [6.925, 9.009, 9.39], [2.907, 6.119, 11.092], [1.569, 3.806, 12.371], [4.473, 6.523, 11.247], [3.03, 7.819, 6.265], [0.044, 4.913, 8.643], [10.374, 0.188, 10.222], [7.994, 3.227, 12.306], [8.222, 10.102, 11.613], [6.575, 5.173, 11.706], [10.396, 9.168, 17.873], [4.617, 9.996, 6.433], [5.6, 1.878, 5.919], [1.66, 4.864, 8.699], [2.139, 3.711, 7.667], [2.4, 5.249, 12.403], [7.041, 7.702, 11.576], [6.507, 3.583, 11.812], [2.464, 8.889, 9.63], [7.954, 4.515, 6.177], [6.075, 6.5, 10.998], [3.749, 8.804, 8.614], [10.024, 2.492, 7.598], [2.183, 3.877, 6.046], [6.155, 2.897, 10.379], [4.959, 3.397, 7.992], [1.151, 8.276, 18.475], [9.402, 3.044, 11.552], [3.728, 3.622, 5.616], [8.817, 10.15, 6.313], [9.662, 0.844, 5.581], [1.021, 2.878, 5.451], [1.15, 9.013, 8.612], [5.483, 3.215, 13.037], [6.364, 6.438, 9.405], [2.187, 6.271, 8.104], [0.074, 4.133, 11.781], [3.064, 1.181, 11.165], [5.723, 0.973, 8.392], [9.336, 8.413, 10.0], [2.539, 10.245, 10.545], [6.803, 7.678, 8.464], [1.872, 5.429, 5.638], [10.202, 9.527, 9.095], [5.679, 7.827, 7.295], [3.863, 0.752, 12.522], [5.149, 3.364, 6.364], [10.038, 2.383, 5.971], [9.385, 9.998, 7.814], [8.171, 4.303, 7.792], [5.798, 0.552, 6.809], [3.883, 1.847, 9.949], [9.48, 3.697, 8.54], [8.848, 3.365, 5.431], [9.892, 1.659, 12.223], [4.233, 8.568, 7.1], [7.889, 8.805, 10.703], [9.107, 3.054, 9.96], [7.244, 10.468, 6.43], [8.555, 5.945, 5.66], [9.135, 7.288, 6.38], [2.401, 8.658, 16.152], [5.21, 2.301, 9.184], [8.223, 7.359, 7.738], [0.26, 7.228, 6.557], [1.817, 6.752, 6.593], [8.934, 8.699, 5.578], [9.788, 0.122, 11.754], [0.957, 1.368, 24.133], [5.288, 4.988, 20.48], [3.552, 3.118, 23.048], [0.803, 2.178, 15.314], [8.8, 6.618, 23.025], [3.587, 3.469, 20.927], [2.435, 4.867, 22.753], [7.422, 4.946, 19.714], [7.68, 4.869, 22.74], [4.785, 8.278, 20.388], [4.922, 3.122, 24.522], [7.364, 10.112, 24.558], [6.216, 1.366, 24.144], [10.14, 8.851, 16.308], [3.552, 6.62, 23.046], [7.758, 6.99, 19.484], [8.798, 10.118, 23.024], [2.109, 3.116, 24.569], [7.685, 8.234, 14.916], [4.267, 1.768, 15.055], [3.933, 8.23, 18.542], [6.217, 4.868, 24.142], [10.167, 3.118, 24.5], [0.961, 4.865, 24.135], [9.066, 6.889, 20.913], [0.018, 7.251, 14.269], [7.059, 9.648, 17.065], [4.962, 1.374, 22.563], [4.962, 8.368, 22.561], [7.366, 6.618, 24.556], [2.107, 6.618, 24.562], [1.896, 4.631, 18.68], [7.681, 8.367, 22.737], [10.209, 1.371, 22.543], [9.78, 4.21, 18.711], [6.031, 0.631, 19.411], [10.21, 8.372, 22.545], [6.631, 8.678, 19.53], [1.733, 3.255, 16.694], [6.218, 8.365, 24.14], [9.205, 7.037, 15.626], [7.365, 3.119, 24.558], [0.961, 8.369, 24.133], [2.103, 2.446, 11.595], [3.55, 10.121, 23.045], [4.921, 10.121, 24.517], [2.924, 6.154, 16.963], [2.106, 10.118, 24.566], [7.692, 10.309, 18.953], [3.789, 6.504, 20.915], [10.5, 0.972, 20.399], [8.761, 10.401, 20.75], [10.168, 6.619, 24.499], [4.921, 6.62, 24.521], [0.915, 2.726, 20.516], [3.557, 4.018, 17.515], [7.212, 4.022, 17.327], [0.995, 8.995, 14.422], [4.854, 5.082, 18.574], [1.708, 4.491, 20.662], [8.798, 3.119, 23.025], [4.532, 1.525, 20.193], [2.434, 1.37, 22.75], [10.209, 4.866, 22.547], [9.822, 3.594, 16.198], [2.436, 8.372, 22.752], [4.96, 4.873, 22.562], [3.937, 10.126, 20.865], [10.165, 10.124, 24.499], [7.68, 1.367, 22.747], [3.865, 2.328, 18.498], [0.246, 8.049, 20.541], [10.275, 0.204, 18.371], [2.682, 7.705, 17.485], [5.405, 2.91, 14.785], [6.121, 2.994, 20.275], [7.696, 3.262, 19.524], [6.217, 6.736, 20.777], [7.699, 5.504, 15.19], [6.922, 2.307, 15.288], [0.034, 6.025, 16.909], [5.012, 4.25, 15.877], [5.706, 7.136, 16.326], [1.842, 0.485, 14.881], [3.604, 10.418, 14.126], [1.186, 6.421, 20.713], [7.876, 6.537, 17.464], [1.044, 9.917, 20.76], [9.233, 8.471, 18.847], [6.326, 8.693, 15.828], [8.709, 2.83, 20.772], [8.413, 2.406, 16.445], [9.485, 1.231, 15.665], [0.36, 4.489, 17.532], [8.138, 1.885, 18.292], [5.152, 9.609, 14.938], [0.056, 9.767, 12.865], [6.752, 5.484, 16.551], [1.354, 3.349, 13.898]]}, "structure_after_r2SCAN": {"cell_angstrom": [10.5, 10.5, 30.0], "elements": "O O O O O Si Si O O O O O O O Si O O Si O O O Si Si Si Si O O Si O O O Si O Si O O O O O O O Si O O O Si O Si O O Si Si O O Si O Si O O Si Si O O O Si O Si O O Si O Si Hf Hf Hf Hf Hf O O O O Hf O O Hf O Hf Hf Hf O O O O Hf O Hf O O O O O O O O O O O O O O O Hf Hf O Hf O Hf O O O Hf O Hf O O O O Hf O Hf O Hf Hf Hf O O O O O O O O O Hf O V V O V O O O O O O O Ti O O O O V O Ti O V O O O V O", "tags": "111011110011111000011110100010110000011011011000010000010010110001100001212121212122212122111222111222212211211212212212111122111111212212212211111111111111111111111111111", "positions_angstrom": [[2.913, 8.901, 13.323], [2.285, 7.56, 10.592], [2.506, 4.884, 10.06], [6.349, 4.383, 5.912], [6.929, 9.01, 9.388], [2.923, 6.125, 11.084], [1.61, 3.803, 12.343], [4.489, 6.514, 11.243], [3.03, 7.819, 6.265], [0.044, 4.913, 8.643], [10.36, 0.214, 10.194], [8.007, 3.209, 12.288], [8.226, 10.111, 11.607], [6.605, 5.16, 11.671], [10.544, 9.059, 17.626], [4.617, 9.996, 6.433], [5.6, 1.878, 5.919], [1.66, 4.864, 8.699], [2.139, 3.711, 7.667], [2.42, 5.256, 12.39], [7.043, 7.703, 11.564], [6.539, 3.57, 11.747], [2.465, 8.891, 9.62], [7.954, 4.515, 6.177], [6.088, 6.496, 10.99], [3.749, 8.804, 8.614], [10.024, 2.492, 7.598], [2.183, 3.877, 6.046], [6.205, 2.882, 10.321], [4.959, 3.397, 7.992], [1.314, 8.184, 18.217], [9.431, 3.033, 11.564], [3.728, 3.622, 5.616], [8.817, 10.15, 6.313], [9.662, 0.844, 5.581], [1.021, 2.878, 5.451], [1.15, 9.013, 8.612], [5.46, 3.164, 12.906], [6.366, 6.437, 9.398], [2.187, 6.271, 8.104], [0.082, 4.13, 11.846], [3.063, 1.195, 11.106], [5.723, 0.973, 8.392], [9.345, 8.418, 10.01], [2.529, 10.258, 10.514], [6.803, 7.678, 8.464], [1.872, 5.429, 5.638], [10.202, 9.527, 9.095], [5.679, 7.827, 7.295], [3.922, 0.771, 12.426], [5.149, 3.364, 6.364], [10.038, 2.383, 5.971], [9.385, 9.998, 7.814], [8.171, 4.303, 7.792], [5.798, 0.552, 6.809], [3.878, 1.878, 9.908], [9.48, 3.697, 8.54], [8.848, 3.365, 5.431], [9.918, 1.644, 12.245], [4.233, 8.568, 7.1], [7.892, 8.809, 10.701], [9.154, 3.051, 9.972], [7.244, 10.468, 6.43], [8.555, 5.945, 5.66], [9.135, 7.288, 6.38], [2.605, 8.54, 15.896], [5.218, 2.302, 9.164], [8.223, 7.359, 7.738], [0.26, 7.228, 6.557], [1.817, 6.752, 6.593], [8.934, 8.699, 5.578], [9.795, 0.117, 11.727], [1.1, 1.253, 23.879], [5.428, 4.849, 20.23], [3.694, 3.004, 22.794], [0.866, 2.018, 15.143], [8.942, 6.503, 22.771], [3.74, 3.354, 20.676], [2.578, 4.752, 22.499], [7.56, 4.84, 19.45], [7.823, 4.754, 22.486], [4.932, 8.155, 20.141], [5.065, 3.008, 24.268], [7.507, 9.998, 24.304], [6.359, 1.252, 23.89], [10.308, 8.714, 16.063], [3.695, 6.505, 22.792], [7.894, 6.881, 19.24], [8.94, 10.003, 22.77], [2.251, 3.001, 24.316], [7.884, 8.148, 14.64], [4.293, 1.684, 14.981], [4.12, 8.073, 18.277], [6.36, 4.753, 23.888], [10.309, 3.003, 24.246], [1.104, 4.751, 23.881], [9.201, 6.79, 20.658], [0.206, 7.116, 14.024], [7.201, 9.492, 16.817], [5.104, 1.26, 22.309], [5.105, 8.254, 22.308], [7.508, 6.503, 24.302], [2.25, 6.504, 24.308], [1.97, 4.537, 18.43], [7.824, 8.253, 22.484], [10.351, 1.257, 22.29], [9.836, 4.004, 18.445], [6.154, 0.507, 19.11], [10.352, 8.257, 22.291], [6.785, 8.577, 19.32], [1.772, 3.033, 16.582], [6.361, 8.251, 23.886], [9.378, 6.905, 15.355], [7.508, 3.004, 24.304], [1.103, 8.254, 23.879], [2.086, 2.446, 11.523], [3.693, 10.006, 22.791], [5.064, 10.006, 24.263], [3.007, 6.03, 16.712], [2.249, 10.004, 24.312], [7.828, 10.188, 18.691], [3.92, 6.376, 20.666], [10.637, 0.888, 20.157], [8.906, 10.294, 20.486], [10.31, 6.504, 24.246], [5.064, 6.505, 24.268], [1.048, 2.658, 20.285], [3.644, 3.873, 17.276], [7.319, 3.934, 17.057], [1.148, 8.878, 14.211], [4.896, 4.927, 18.36], [1.865, 4.408, 20.43], [8.941, 3.004, 22.771], [4.677, 1.394, 19.926], [2.576, 1.256, 22.496], [10.352, 4.752, 22.293], [9.907, 3.458, 15.928], [2.579, 8.257, 22.498], [5.102, 4.758, 22.308], [4.087, 10.001, 20.611], [10.308, 10.009, 24.245], [7.823, 1.253, 22.493], [3.98, 2.194, 18.245], [0.38, 7.959, 20.292], [10.406, 0.099, 18.114], [2.844, 7.588, 17.235], [5.447, 2.796, 14.631], [6.273, 2.862, 19.994], [7.859, 3.156, 19.269], [6.348, 6.606, 20.506], [7.877, 5.397, 14.923], [6.972, 2.182, 15.067], [0.135, 5.864, 16.681], [5.111, 4.167, 15.674], [5.856, 7.031, 15.97], [1.938, 0.345, 14.729], [3.725, 10.34, 13.974], [1.31, 6.329, 20.461], [7.985, 6.443, 17.208], [1.178, 9.835, 20.51], [9.382, 8.348, 18.582], [6.503, 8.589, 15.529], [8.852, 2.711, 20.526], [8.493, 2.285, 16.193], [9.538, 1.071, 15.455], [0.458, 4.326, 17.312], [8.242, 1.777, 18.048], [5.333, 9.543, 14.665], [0.111, 9.718, 12.763], [6.905, 5.393, 16.272], [1.52, 3.287, 13.858]]}, "run_times": ["melt and quench of 2 cells with the learned potential PET-MAD, 64 runs (171 atoms): 2,806 to 5,474 s each on 4 vCPUs (AMD EPYC, Intel Xeon).", "r²SCAN relaxation, 127 runs (171 atoms): 115 to 875 s each on 16 vCPUs (AMD EPYC, Intel Xeon).", "HSE06 single point, 4 runs (171 atoms): 516 to 1,240 s each on 16 vCPUs (AMD EPYC, Intel Xeon)."]}